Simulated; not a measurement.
{"formula": "Cr2VTe4", "space_group": "Cm", "property": "orbital make-up of the electronic states", "method": {"name": "r²SCAN, with Löwdin's projections of the states", "program": "our DFT code", "known_error": "In our tests on 61 crystals, our DFT code and VASP agreed within 0.05 eV on a centre and 1 point on a share nine times in ten, but another choice of orbitals often changes a share by 10 to 60% of itself, and typically moves a centre by 0.1 eV, or by 0.3 for an early metal's d and 0.7 for a metal's p."}, "notes": ["Our DFT code projects the states on free atoms' orbitals, made orthogonal by Löwdin's method, and our own script averages over energy, so counts and shares are approximate.", "A shell's centre is the mean energy of the middle 80% of its filled states, over all its element's atoms, and its marks are the means around their 10% and 90% points. Its count includes its share of the bonds, so a formally empty shell has one too.", "Energies are from the Fermi level, and states are counted down to −17 eV. A shell may have gaps between its marks, so its centre is a mean and needn't be a level. Weight in a distant band can pull a mark far out, and the centre too.", "Densities of states are of both spins, and are converged to about 5%, except beside narrow peaks and in dips. Those at the Fermi level are averaged over about 0.1 eV, so beside a steep edge they take in its tail.", "The rest of the states lies in shells that aren't named, such as most elements' outer s, or in no orbital, as between the atoms. Most metals' empty p shells aren't projected on, so their neighbours' counts and shares take in part of that weight.", "These states are calculated without spin–orbit coupling, which would split Te 5p.", "The remaining notes are on the crystal's structure and ground state.", "r²SCAN can give a metal moments that are too large, or that the real one lacks, and can choose the wrong order."], "caution": "The crystal's structure or ground state is in some doubt; see the notes after the results.", "structure": {"cell": {"a": 14.161, "b": 3.997, "c": 6.952, "beta": 117.6}, "sites": [["Cr", "2a", 0, 0, 0], ["Cr", "2a", 0.2618, 0, 0.2809], ["V", "2a", 0.5236, 0, 0.5677], ["Te", "2a", 0.1419, 0, 0.8324], ["Te", "2a", 0.3798, 0, 0.7339], ["Te", "2a", 0.6275, 0, 0.306], ["Te", "2a", 0.8954, 0, 0.2581]], "relaxed_in": "r²SCAN", "starting_structure": "a calculated one from the Alexandria database"}, "values": {"filled_shells": {"Cr 3d": {"electrons_per_atom": 4.9, "centre_eV": -2.27, "lower_mark_eV": -4.1, "upper_mark_eV": -1.0}, "V 3d": {"electrons_per_atom": 3.8, "centre_eV": -1.36, "lower_mark_eV": -3.7, "upper_mark_eV": -0.3}, "Te 5s": {"electrons_per_atom": 1.8, "centre_eV": -11.46, "lower_mark_eV": -12.3, "upper_mark_eV": -9.2}, "Te 5p": {"electrons_per_atom": 4.5, "centre_eV": -3.11, "lower_mark_eV": -5.0, "upper_mark_eV": -1.3}}, "states_at_the_fermi_level_per_eV_per_atom": 0.39, "mean_states_per_eV_per_atom_in_ranges_from_the_fermi_level": {"−1.5 to 0 eV": 0.62, "−0.3 to 0 eV": 0.38, "0 to 0.3 eV": 0.35, "0 to 1.5 eV": 0.39}, "shares_at_the_fermi_level_percent": {"V 3d": 37, "Te 5p": 29, "Cr 3d": 27, "Te 5s": 3, "the rest": 3}, "states_at_the_fermi_level_per_eV_per_atom_of_its_element": {"Cr 3d": 0.37, "V 3d": 1.03, "Te 5s": 0.024, "Te 5p": 0.2}}, "ground_state": {"method": "r²SCAN", "program": "our DFT code", "energy_above_hull_meV_per_atom": 21, "magnetic_order": "ferromagnetic"}, "notes_on_the_results": {"notes": ["Within 1.5 eV of the Fermi level the density of states, per eV and atom and averaged over about 0.1 eV, is highest (1.04) at the lower end of that range. Within 1.5 eV of the Fermi level it is lowest (0.27) at +0.80 eV.", "The remaining notes are on the crystal's structure and ground state.", "Another structure of this formula, one from the Materials Project in space group C2/m, lies 19 meV per atom below the crystal."]}, "run_times": {"this_property": ["Our DFT code, r²SCAN single point with density of states (7 atoms, 486 k-points, 3,179-point k-mesh for the density of states, spin-polarised): 5.1 min on 16 vCPUs (Intel Xeon)."]}}